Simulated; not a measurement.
{"formula": "Ca3AlP3", "space_group": "Pnma", "property": "lattice thermal conductivity", "of": {"temperature_K": 600}, "method": {"name": "the phonons' Boltzmann equation with three-phonon, four-phonon and isotope scattering, and wave-like tunnelling between branches, on forces from r²SCAN", "program": "The DFT code, phono3py 4.13 and FourPhonon 1.3, with our own scripts for the force constants", "known_error": "In our test of r²SCAN near 300 K on 44 crystals that are bonded in three dimensions, it lay typically 13% above single crystals' measured values and 50% above polycrystals', and one in ten was off by a factor of 2."}, "notes": ["The crystal is taken as perfectly ordered, and any mixing of its elements on one kind of site, as in a solid solution, would usually lower the conductivity, and greatly if their masses differ widely.", "The conductivity is a mean over directions, for the perfect lattice as it is at 0 K, whether or not that survives to this temperature.", "The force constants were fitted to the forces in 50 randomly displaced supercells, with Born charges found by perturbation theory with r²SCAN.", "The strongest bonds set the cubic forces' share, which says little of a loosely held atom.", "The carriers' medians are weighted by the heat that each mode carries, and that of the free path needn't be the product of the other two. These medians follow whichever modes still carry the heat, so more scattering can raise them.", "The carriers' speed along a direction is only its part that way, and the figures that name no direction are of the mean.", "Branches are counted from the lowest at each wavevector.", "The phonons' mesh has 195 wavevectors, and a listed mode's share of the heat is that of all its equivalent wavevectors together. The modes nearest Γ also stand for the longer waves that the mesh misses, so their shares, and those of the lowest frequencies, depend on the mesh.", "Tunnelling between branches is in the conductivity, and is left out of the shares of the heat and of the medians.", "An element's sites are numbered in the order in which the structure lists them.", "Wavevectors q are in the reciprocal axes of the conventional cell.", "The remaining notes are on the crystal's structure and ground state.", "The gap in r²SCAN is typically 20 to 30% too narrow, by our tests."], "caution": "The crystal's structure or ground state is in some doubt; see the notes after the results.", "structure": {"cell": {"a": 11.985, "b": 4.072, "c": 13.081}, "sites": [["Ca", "4c", 0.0716, 0.25, 0.1043], ["Ca", "4c", 0.2732, 0.25, 0.2902], ["Ca", "4c", 0.3548, 0.25, 0.001], ["Al", "4c", 0.0568, 0.25, 0.7027], ["P", "4c", 0.0414, 0.25, 0.3506], ["P", "4c", 0.0976, 0.25, 0.8822], ["P", "4c", 0.24, 0.25, 0.6271]], "relaxed_in": "r²SCAN", "starting_structure": "a calculated one from the Alexandria database"}, "values": {"conductivity_W_per_m_K": 1.7, "conductivity_by_axis_W_per_m_K": {"a": 1.2, "b": 2.6, "c": 1.3}, "isotopically_pure_conductivity_W_per_m_K": 1.8, "conductivity_in_100_nm_grains_W_per_m_K": 1.5, "conductivity_by_axis_within_one_100_nm_grain_W_per_m_K": {"a": 1.1, "b": 2.4, "c": 1.2}, "frequency_below_which_heat_is_carried_in_100_nm_grains_cm-1": {"50%": 84, "90%": 208}, "percent_of_heat_by_the_lowest_three_branches_in_100_nm_grains": 43, "lattice_thermal_diffusivity_mm2_per_s": 0.99, "isochoric_heat_capacity_MJ_per_m3_K": 1.77, "heat_carriers": {"median_free_path_nm": 7.3, "median_speed_km_per_s": 2.9, "median_lifetime_ps": 2.5, "percent_of_heat_capacity_that_carries_half_the_heat": 1.2}, "heat_carriers_along_the_best_direction": {"median_speed_km_per_s": 2.1, "median_lifetime_ps": 2.0, "percent_of_heat_capacity_that_carries_half_the_heat": 1.5}, "heat_carriers_along_the_worst_direction": {"median_speed_km_per_s": 1.9, "median_lifetime_ps": 3.3, "percent_of_heat_capacity_that_carries_half_the_heat": 0.44}, "frequency_below_which_heat_is_carried_cm-1": {"50%": 73, "90%": 197}, "percent_of_heat_by_frequency_cm-1": {"0 to 50": 32, "50 to 100": 34, "100 to 150": 17, "150 to 200": 8, "200 to 250": 4, "250 to 300": 2, "over 300": 3}, "percent_of_heat_by_branch": {"1": 18, "2": 17, "3": 14, "4": 6, "5": 5, "6": 2, "7 to 84": 38}, "modes_that_carry_the_most_heat": [{"branch": 3, "at": "q = (0, 1/13, 0)", "equivalent_wavevectors": 2, "frequency_cm-1": 44, "speed_km_per_s": 6.9, "lifetime_ps": 12, "percent_of_heat": 4.6}, {"branch": 3, "at": "q = (1/5, 1/13, 0)", "equivalent_wavevectors": 4, "frequency_cm-1": 55, "speed_km_per_s": 6.3, "lifetime_ps": 4.7, "percent_of_heat": 2.6}, {"branch": 3, "at": "q = (1/5, 0, 0)", "equivalent_wavevectors": 2, "frequency_cm-1": 31, "speed_km_per_s": 5.3, "lifetime_ps": 12, "percent_of_heat": 2.2}, {"branch": 2, "at": "q = (1/5, 0, 0)", "equivalent_wavevectors": 2, "frequency_cm-1": 21, "speed_km_per_s": 3.7, "lifetime_ps": 23, "percent_of_heat": 2.1}, {"branch": 3, "at": "q = (0, 0, 1/3)", "equivalent_wavevectors": 2, "frequency_cm-1": 51, "speed_km_per_s": 5.6, "lifetime_ps": 5.2, "percent_of_heat": 2.0}, {"branch": 2, "at": "q = (1/5, 1/13, 1/3)", "equivalent_wavevectors": 8, "frequency_cm-1": 45, "speed_km_per_s": 3.4, "lifetime_ps": 5.7, "percent_of_heat": 2.0}, {"branch": 1, "at": "q = (1/5, 1/13, 0)", "equivalent_wavevectors": 4, "frequency_cm-1": 29, "speed_km_per_s": 3.3, "lifetime_ps": 12, "percent_of_heat": 1.9}, {"branch": 4, "at": "q = (0, 1/13, 1/3)", "equivalent_wavevectors": 4, "frequency_cm-1": 67, "speed_km_per_s": 5.9, "lifetime_ps": 3.0, "percent_of_heat": 1.9}], "heat_capacity_weighted_anharmonic_linewidth_percent_of_frequency": 2.9, "cubic_forces_at_classical_thermal_displacements_percent_of_harmonic": 26, "four_phonon_percent_of_heat_carrying_phonons_scattering": 11, "tunnelling_percent_of_conductivity": 22}, "ground_state": {"method": "r²SCAN", "program": "dft", "energy_above_hull_meV_per_atom": 0, "magnetic_order": "none"}, "notes_on_the_results": {"notes": ["The conductivity would be 11% higher without four-phonon scattering, and 1% lower in the relaxation-time approximation.", "Our own correction for the longest sound waves, which phono3py's mesh samples poorly, gives 10% of the conductivity.", "The grains' walls are taken to scatter every phonon. The conductivity in grains includes 0.38 W/(m K) of tunnelling, which was calculated again with the walls' scattering added to the modes' widths. The values by axis within one grain include tunnelling.", "Tunnelling isn't calculated again for the mean values without four-phonon scattering and with one isotope of each element, but is held at 0.38 W/(m K).", "By the fitted force constants, the lowest optical mode at Γ is 68 cm⁻¹, moving the atoms mostly along a, with 52% of its kinetic energy on Ca (21% on Ca1 and 21% on Ca2) and 38% on P (19% on P2 and 10% on P3); and the lowest mode of the waves that double the cell, at q = (0, 0, 1/2), is 46 cm⁻¹, moving the atoms mostly along a, with 51% of its kinetic energy on Ca (18% on Ca1 and 17% on Ca2), 38% on P (14% on P2 and 12% on P3) and 11% on Al. A mode can be low because its atoms are heavy, so these shares needn't show which atom is held most loosely.", "A separate calculation of its harmonic spectrum, by frozen waves, found no imaginary mode at its own wavevectors.", "The remaining notes are on the crystal's structure and ground state.", "Learned potentials relaxed some other structures of this formula and put them higher, and DFT didn't calculate them, so one may still be lower."]}, "run_times": {"this_property": ["Drawing of randomly displaced supercells: 2 s on 4 vCPUs (Intel Xeon).", "r²SCAN single point, 54 runs: from 10 s (112 atoms, 2 k-points) to 87 s (140 atoms, 2×2×2 k-mesh) on 16 vCPUs (AMD EPYC), summing to 27 min.", "r²SCAN DFPT permittivity and Born charges with their ground state (28 atoms, 40 k-points, further k-points of its own for the field's response): 75 s on 16 vCPUs (AMD EPYC).", "phono3py and FourPhonon, phonon Boltzmann transport with three-phonon scattering and randomly sampled four-phonon processes, after a fit of force constants to given forces (28 atoms, 195 three-phonon q-points): 7.5 min on 16 vCPUs (AMD EPYC).", "Together these used 9.5 vCPU-hours."]}}